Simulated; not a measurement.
{"formula": "Ni3SnTe5", "space_group": "P2/m", "property": "magnetic ground state among collinear orders", "method": {"name": "r²SCAN", "program": "dft", "known_error": "On metals of V to Ni other than oxides and halides in our tests, it told rightly whether a magnet has a net moment or is an antiferromagnet in 82 of 96, made strong magnets' net moments 14% too large on average, and gave moments to 13 of 22 that have no magnetic order. Its competing phases and elements may have used any of our builds. Put on one zero, their energies agreed within 0.13 meV per atom in nine of ten, but about one magnetic run in fifty ended in another state."}, "notes": ["The moments are spins alone, and a site's is that within a sphere whose radius is about 0.4 of its atom's shortest bond.", "A label such as Ni1 counts that element's sites, in the structure's order.", "The values with spin–orbit coupling rest on a further run, with no atom moved and the spins started along c. All the others leave it out.", "Plain r²SCAN's moments in the antiferromagnetic metals that we tested were about right where the measured ones are large, but 1 to 2 μB too high where those are about 2 μB or less. Plain r²SCAN also gives moments, small or large, to many metals that have no magnetic order."], "caution": "Some of these results are doubtful; see the notes after them.", "values": {"magnetic_order": "antiferromagnetic", "kind_of_order_is_decided_in_this_method": true, "net_moment_μB_per_formula_unit": 0.0, "site_moments_μB": {"Ni1": [0.64, -0.64]}, "with_spin_orbit": {"sizes_of_spin_moments_μB": {"Ni": {"from": 0.0, "to": 0.64}}}, "without_it_on_the_same_k_points": {"sizes_of_spin_moments_μB": {"Ni": {"from": 0.0, "to": 0.65}}}, "list_of_orders": [{"order": "the ground state's order (spins opposed in all of the Ni1–Ni1 pairs at 3.93 Å, none at 6.39 Å and none at 16.07 Å)", "energy_meV_per_magnetic_atom": -12.5}, {"order": "spins opposed in none of the Ni1–Ni1 pairs at 3.93 Å, all at 6.39 Å and none at 16.07 Å (0.4 μB on Ni)", "energy_meV_per_magnetic_atom": -7.5}, {"order": "spins opposed in all of the Ni1–Ni1 pairs at 3.93 Å, all at 6.39 Å and none at 16.07 Å (0.4 μB on Ni)", "energy_meV_per_magnetic_atom": -3.6}, {"order": "no moments", "energy_meV_per_magnetic_atom": 0}]}, "structure": {"cell": {"a": 6.393, "b": 3.937, "c": 16.075, "beta": 91.13}, "sites": [["Ni", "1a", 0, 0, 0], ["Ni", "1h", 0.5, 0.5, 0.5], ["Ni", "2m", 0.0079, 0, 0.6677], ["Ni", "2n", 0.5008, 0.5, 0.8363], ["Sn", "2m", 0.3584, 0, 0.2603], ["Te", "2m", 0.3677, 0, 0.9256], ["Te", "2m", 0.3637, 0, 0.5917], ["Te", "2n", 0.1382, 0.5, 0.0959], ["Te", "2n", 0.1424, 0.5, 0.4184], ["Te", "2n", 0.1478, 0.5, 0.7585]], "relaxed_in": "r²SCAN", "starting_structure": "a calculated one from the Alexandria database"}, "ground_state": {"method": "r²SCAN", "program": "dft", "energy_above_hull_meV_per_atom": 55}, "notes_on_the_results": {"notes": ["By their coarse meshes of k-points, the list's energies can be several meV off.", "Spins are opposed in all of the Ni1–Ni1 pairs at 3.94 Å. The spins form alternating (010) layers, 3.9 Å apart. Only some starts reach its moments, and DFT often gives such a metal moments that the real one lacks, so this one's may not be real.", "This is the lowest state found from 11 collinear starts. The list's distances and energies, per magnetic atom, are from rougher runs with fewer k-points, on the structure relaxed from parallel spins. With the two compared states relaxed and with the full k-points, this state lies 13.7 meV per magnetic atom below the state without moments. The atoms that count as magnetic here are 1/6 of the Ni."]}}